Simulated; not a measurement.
{"title": "Selective deposition: binding and first reactions of HfCp₂Me₂ [bis(cyclopentadienyl)dimethylhafnium] on bare Co(0001)", "notation": "A star marks what is bound to the surface. Cp is cyclopentadienyl and Me is methyl.", "series": [{"series": "Selective deposition: HfCp₂Me₂ [bis(cyclopentadienyl)dimethylhafnium] on each surface", "what_changes": "the surface"}, {"series": "Selective deposition: each precursor on bare Co(0001)", "what_changes": "the precursor"}], "method": {"slab": "The slab was cut from the bulk crystal, with 4 atomic layers. The lowest 2 are held at the bulk's places. For this record DFT relaxed all but the 32 held atoms of the slab's 64 (Co₆₄), in a periodic cell of 9.85 by 9.85 Å at 120° (0.84 nm²) that is 27.5 Å high.", "dft": "Plane-wave PAW DFT in our DFT code, with a cutoff of 510 eV (around which the plane waves fade out), a 3×3 mesh of k-points shifted from Γ by 0.5 and 0.5 of a step, Gaussian smearing of 0.2 eV and a dipole correction. Each gas is one molecule in a box, at the same cutoff. Structures were converged on r²SCAN+rVV10's own forces, to 0.03 eV/Å unless a doubt says otherwise, by our optimiser, in which a learned potential only chooses the next point. Each energy is then a single point with a search for lower electronic states, magnetic ones included. That search keeps the slab's magnetic order.", "search_for_poses": "Poses of the whole molecule were proposed by the learned potential PET-MAD-S 1.6.0, the learned potential PET-OMat-S 1.0.0 and another learned potential, from 320 starts and by brief heating. DFT relaxed 6 of the lowest. The bound state is the lowest that stayed whole, of those and of the reactions' own starts, and a lower one may exist.", "search_for_reactions": "The sorts of reaction were chosen by rule, from the molecule's groups and the face's sites. Each was searched with the potential PET-OMat (PET-OMat-S 1.0, learned from PBE with spin), with D3(BJ) added, from many docked starts at a few sites of each kind and from the lowest poses, by climbing from half-made bonds and by driving them. DFT followed the likeliest paths of the likeliest sorts, going by their tops and by how firmly their products are held. A product is its own path's, and a lower one may lie at another site. A saddle has a negative curvature in DFT, and was followed down on both sides. No barrier was searched for between the gas, the bound state and a path's own start. A lower path, or another reaction altogether, may exist.", "warnings": "The optimiser's points go through the program's interface for dynamics, which can warn of a trajectory's energy whenever the search jumps to an unrelated structure. A real change of electronic state at a given structure shows against its single point, and is then listed as a doubt.", "states": "All of these are r²SCAN+rVV10's, unless a key names another method. An atom's number is its place in the cell, and a bonded neighbour is any atom within about 1.3 times the sum of the covalent radii, which at a saddle can be a mere contact. Energies count from the surface before the step, with any arriving gas far away. An imaginary wavenumber is from DFT's curvature along a direction that the optimiser's model gave, so its size is a lower limit. Atoms' moments are Hirshfeld's. Where a molecule has no bound empty level, its LUMO is a state of its box. A d band's centre is taken from 10 eV below the Fermi level to 5 eV above. The dipole is the whole cell's, and is positive where its positive end is on top. Lists of vibrations hold the other atoms still, and so can give a smaller imaginary one. Positions are those of the molecule and the atoms that hold it, with the vacuum along +z."}, "known_errors": ["This method's transition states missed our check against measurements: r²SCAN+rVV10 put 18 of 19, mostly of small molecules on silicon and metals, lower against the gas than experiments do, and was off by 0.38 eV on average (76% of their mean size, or 3.7 decades in a rate at 250 °C), and rev-vdW-DF2 by 0.30 eV (59%). A second check judged r²SCAN+rVV10's mean errors by pass marks that we fixed beforehand. Its measurements are mostly of small molecules, and its desorptions mostly of weakly bound ones, near 200 K. The 55 free-energy barriers to desorption from metals were 22% off, mostly too high, which passes, but is no better than guessing one value for all (rev-vdW-DF2 was 30% off, mostly too low, and misses). Without Au and Ag r²SCAN+rVV10's error is 32%, which would miss. The 31 on bare oxides and graphite were 18% off, which passes (rev-vdW-DF2 was 29% off, and misses). The 20 prefactors of desorption were 1.5 decades off, mostly too high, which only just passes, but is no better than guessing one value for all. The 16 free-energy barriers to a first reaction on metals were 26% off, mostly too low, which misses (rev-vdW-DF2 was 26% off, mostly too low, and misses). The 14 free-energy barriers to a layer's decomposition on metals were 51% off, mostly too high, which misses, and is no better than guessing one value for all (rev-vdW-DF2 was 50% off, and misses). The worst was four times too high, in a perfect layer that left its fragments no free site, and 3 more layers gave no value. The 10 chances that a precursor reacts at a collision were 4.2 decades off, too high in 8, which misses, and is no better than guessing one value for all (rev-vdW-DF2 was 4.0 decades off, too high in 8, and misses). About half of those references are our estimates from the dose that saturates a face, whereas the calculation is for its best site. The 12 chances that H₂ or CH₄ reacts at a collision with a metal were 1.6 decades off, too high in 12, which passes (rev-vdW-DF2 was 1.0 decades off, too high in 10, and passes). The 43 full layers' densities were 27% off, which misses. On metals the outcome was right for 42 of 43 molecules that react on heating, and 18 of 27 that leave whole, which misses. Another 5 of its slowest cases hadn't ended. No rate was checked for a precursor of Mo, Ru or Hf, on a native oxide, or for any precursor on a layer.", "In r²SCAN+rVV10, 39 bound states moved by 0.02 eV on average (1% of the binding), and by 0.2 eV at most. The tops of 34 fastest reactions moved by 0.11 eV (11% of the barrier): four were lower by 0.1 to 0.5 eV, and three were higher, the worst by 0.8 and 1.2 eV. Once a slower reaction's top fell by 0.5 eV, which made it the fastest. Both searches share their potentials and their rules for sites, so they can miss the same path.", "Four cases with cobalt's spin, three of them on its oxide, were repeated in VASP as r²SCAN+rVV10 single points. Of their 14 energies, 12 agree within 0.03 eV (by 1% of their mean size, on average). The other two are 0.4 and 1.1 eV higher in VASP (32% and 24%), which kept another spin in the first, and probably another electronic state in the second. Two repeats on the metal didn't finish.", "Outside the rates, energies are electronic ones, extrapolated to no smearing, with no zero-point, thermal or entropy terms and no spin–orbit coupling. They hold for this slab and coverage, and the slab's size wasn't varied for this case.", "The face is one ideal slab, without steps, defects or impurities other than any that its description names, and it carries one such molecule in each cell.", "These are calculated steps on ideal slabs, and no forecast of whether or where a film grows, even where the methods agree. A rule that we built on such steps called 22 of 50 published cases of selective deposition rightly (44%), where always saying “no selectivity” gets 25."], "binding": {"value": {"quantity": "adsorption energy, which is negative where it binds. With its sign turned it's the barrier to desorption, if none lies in the way of adsorption", "eV": {"r²SCAN+rVV10": -1.33, "optB88-vdW": -1.05, "rev-vdW-DF2": -1.01, "RPBE": 0.52}}, "relaxed_poses_above_the_lowest_in_r²SCAN+rVV10_eV": "0.00, 0.01, 0.06, 0.07, 0.25, 0.27. These are the relaxations' own energies, before any search for a lower magnetic state.", "held_by": "3 bonds between its C and the face's Co", "shortest_distances_Å": {"its C to the face's Co": 2.22}, "its_most_stretched_bond": "Hf–C, by 6%", "states": {"the surface alone": {"bonded_neighbours_Å": {"Co58": "9 Co at 2.39 to 2.46", "Co63": "9 Co at 2.39 to 2.46"}, "bader_charges_e": {"Co58": -0.02, "Co63": -0.02}, "moments_muB": {"cell": 114.57, "Co58": 1.8, "Co63": 1.8}, "work_function_eV": 5.11, "d_band_centres_from_the_fermi_level_eV": {"Co58": -1.72, "Co63": -1.72}, "cell's_moment_by_method_muB": {"r²SCAN+rVV10": 114.6, "rev-vdW-DF2": 106.6, "optB88-vdW": 106.2, "RPBE": 107.5}, "dipole_e_Å": 0.02}, "the free molecule": {"bonded_neighbours_Å": {"Hf65": "12 C at 2.24 to 2.53", "C86": "H88 1.10, H87 1.10, H89 1.10, Hf65 2.24"}, "bader_charges_e": {"Hf65": 2.17, "C86": -0.46}, "homo_lumo_gap_eV": {"r²SCAN+rVV10": 4.42}}, "the bound molecule": {"bonded_neighbours_Å": {"Co58": "C86 2.22, 9 Co at 2.42 to 2.49", "Co63": "C86 2.23, 9 Co at 2.42 to 2.49", "Hf65": "12 C at 2.24 to 2.53", "C86": "H88 1.11, H87 1.12, H89 1.13, Co58 2.22, Co63 2.23, Co62 2.24, Hf65 2.38"}, "bader_charges_e": {"Co58": 0.05, "Co63": 0.05, "Hf65": 2.15, "C86": -0.62, "sum over the atoms from the gas": 0.06}, "moments_muB": {"cell": 114.56, "Co58": 1.7, "Co63": 1.7, "Hf65": 0.01, "C86": 0.01}, "work_function_eV": 2.83, "dipole_e_Å": 1.08}}, "vibrations": {"method": "r²SCAN+rVV10, harmonic, with imaginary wavenumbers written as negative", "moving_atoms": "C12H16Hf", "zero_point_energy_less_the_reactants_eV": -0.02, "wavenumbers_per_cm": [3239, 3236, 3231, 3227, 3217, 3212, 3181, 3175, 3145, 3138, 3057, 3053, 2973, 2846, 2788, 2612, 1465, 1464, 1461, 1460, 1432, 1429, 1392, 1390, 1388, 1385, 1282, 1280, 1233, 1217, 1179, 1147, 1146, 1085, 1083, 1079, 1076, 1035, 1032, 1030, 1026, 951, 947, 930, 922, 912, 912, 867, 859, 856, 854, 852, 844, 841, 831, 826, 810, 772, 657, 628, 626, 621, 615, 516, 474, 440, 406, 311, 304, 301, 294, 287, 262, 246, 237, 233, 204, 147, 143, 86, 75, 58, 47, 26, 21, 16, 14]}, "positions_Å": "Co58 -0.01 11.37 12.04; Co62 2.47 11.37 12.04; Co63 1.23 13.52 12.04; Hf65 1.31 12.05 16.13; C66 2.75 13.05 17.86; C67 3.63 12.40 16.95; C68 3.57 13.09 15.72; C69 2.66 14.17 15.86; C70 2.16 14.15 17.18; H71 2.59 12.78 18.89; H72 4.24 11.54 17.15; H73 4.11 12.84 14.81; H74 2.40 14.87 15.08; H75 1.44 14.84 17.60; C76 1.85 9.73 16.84; C77 1.05 10.31 17.85; C78 -0.25 10.51 17.32; C79 -0.24 10.06 15.98; C80 1.05 9.58 15.68; H81 2.89 9.44 16.93; H82 1.36 10.53 18.86; H83 -1.09 10.95 17.83; H84 -1.07 10.10 15.28; H85 1.38 9.17 14.73; C86 1.21 12.10 13.75; H87 1.23 13.19 13.97; H88 0.25 11.57 13.96; H89 2.16 11.52 13.97; C90 -0.53 13.30 16.25; H91 -0.86 13.55 17.27; H92 -1.37 12.79 15.76; H93 -0.38 14.25 15.73"}, "reactions": [{"sort": "scission of one of its C–H bonds", "equation": "HfCp₂Me₂ → C₁₂H₁₅Hf* + H*, by C–H scission", "reacting_bonds": {"where_the_path's_search_began": "at a C bonded to two C, one H and one Hf, over one Co atom", "bonds_to_break": ["C80–H85"], "pairs_that_the_search_drew_together": ["H85–Co56", "C80–Co56"]}, "outcome": "Two saddles were found on the path.", "doubts": ["Some of these results are doubtful; see the notes after them."], "values": [{"quantity": "barrier, from the bound molecule to the highest saddle", "eV": {"r²SCAN+rVV10": 0.35, "optB88-vdW": 0.43, "rev-vdW-DF2": 0.17, "RPBE": 1.72}, "agreement": "The slab's 3 methods with dispersion span 0.26 eV, or 74% of r²SCAN+rVV10's value."}, {"quantity": "energy of the highest saddle, from the reactants apart", "eV": {"r²SCAN+rVV10": -0.98, "optB88-vdW": -0.61, "rev-vdW-DF2": -0.84, "RPBE": 2.24}}, {"quantity": "reaction energy with all the products on the surface, from the reactants apart", "eV": {"r²SCAN+rVV10": -1.84, "optB88-vdW": -1.33, "rev-vdW-DF2": -1.57, "RPBE": 1.38}}], "notes": ["RPBE's values are less sure, since the program warned of the path's end (unconfirmed state)."], "states": [{"state": "the path's start", "is": "a minimum", "energy_eV": -1.28, "lengths_Å": {"C80–H85": 1.09, "H85–Co56": 2.51, "C80–Co56": 3.43}, "bonded_neighbours_Å": {"Co56": "9 Co at 2.37 to 2.48", "C80": "H85 1.09, C79 1.41, C76 1.42, Hf65 2.59", "H85": "C80 1.09"}, "bader_charges_e": {"Co56": -0.04, "C80": -0.2, "H85": 0.06, "sum over the atoms from the gas": -0.25}, "moments_muB": {"cell": 114.06, "Co56": 1.79, "C80": -0.01, "H85": -0.01}, "work_function_eV": 2.82, "dipole_e_Å": 1.08, "other_bonds_since_the_reactants": "Co49–Hf65, Co49–C90, Co54–Hf65, Co54–C86, Co58–C86, Co59–C86, Co61–C90, Co64–C90 and 2 more formed"}, {"state": "saddle 1", "is": "a saddle", "energy_eV": -1.09, "lengths_Å": {"C80–H85": 1.09, "H85–Co56": 2.13, "C80–Co56": 3.02}, "imaginary_wavenumber_per_cm": 54, "bonded_neighbours_Å": {"Co56": "9 Co at 2.38 to 2.47", "C80": "H85 1.09, C76 1.40, C79 1.41", "H85": "C80 1.09"}, "bader_charges_e": {"Co56": -0.03, "C80": -0.1, "H85": 0.02, "sum over the atoms from the gas": -0.24}, "moments_muB": {"cell": 113.97, "Co56": 1.77, "C80": 0.0, "H85": -0.01}, "work_function_eV": 3.1, "dipole_e_Å": 0.95, "other_bonds_since_the_reactants": "Co49–Hf65, Co49–C90, Co50–Hf65, Co53–Hf65, Co54–Hf65, Co54–C86, Co58–C86, Co59–C86 and 4 more formed, and Hf65–C80 parted"}, {"state": "intermediate 1", "is": "a minimum", "energy_eV": -1.29, "lengths_Å": {"C80–H85": 1.15, "H85–Co56": 1.73, "C80–Co56": 2.12}, "bonded_neighbours_Å": {"Co56": "H85 1.73, C80 2.12, 9 Co at 2.40 to 2.50", "C80": "H85 1.15, C76 1.44, C79 1.46, Co56 2.12, Co53 2.36", "H85": "C80 1.15, Co56 1.73"}, "bader_charges_e": {"Co56": 0.04, "C80": -0.27, "H85": 0.01, "sum over the atoms from the gas": -0.5}, "moments_muB": {"cell": 113.87, "Co56": 1.59, "C80": -0.01, "H85": -0.01}, "work_function_eV": 3.02, "dipole_e_Å": 0.99, "other_bonds_since_the_reactants": "Co49–Hf65, Co49–C90, Co50–Hf65, Co53–Hf65, Co53–C76, Co53–C80, Co54–Hf65, Co54–C86 and 5 more formed, and Hf65–C78, Hf65–C79 and Hf65–C80 parted"}, {"state": "saddle 2", "is": "a saddle", "energy_eV": -0.98, "lengths_Å": {"C80–H85": 1.6, "H85–Co56": 1.51, "C80–Co56": 1.92}, "imaginary_wavenumber_per_cm": 891, "bonded_neighbours_Å": {"Co56": "H85 1.51, C80 1.92, 9 Co at 2.40 to 2.51", "C80": "C76 1.45, C79 1.45, Co56 1.92, Co53 2.28, Co52 2.34", "H85": "Co56 1.51"}, "bader_charges_e": {"Co56": 0.03, "C80": -0.32, "H85": -0.07, "sum over the atoms from the gas": -0.69}, "moments_muB": {"cell": 113.65, "Co56": 1.14, "C80": -0.03, "H85": -0.02}, "work_function_eV": 3.1, "dipole_e_Å": 0.95, "other_bonds_since_the_reactants": "Co49–Hf65, Co49–C90, Co50–Hf65, Co52–C80, Co53–Hf65, Co53–C76, Co53–C80, Co54–Hf65 and 8 more formed, and Hf65–C79 and Hf65–C80 parted"}, {"state": "the path's end", "is": "a minimum", "energy_eV": -1.84, "lengths_Å": {"C80–H85": 2.97, "H85–Co56": 1.74, "C80–Co56": 2.12}, "bonded_neighbours_Å": {"Co56": "H85 1.74, C80 2.12, 9 Co at 2.40 to 2.58", "C80": "C76 1.44, C79 1.44, Co53 2.10, Co56 2.12, Hf65 2.66", "H85": "Co60 1.73, Co56 1.74, Co55 1.75"}, "bader_charges_e": {"Co56": 0.21, "C80": -0.43, "H85": -0.37, "sum over the atoms from the gas": -0.99}, "moments_muB": {"cell": 114.53, "Co56": 1.69, "C80": 0.0, "H85": -0.01}, "work_function_eV": 2.99, "dipole_e_Å": 1.0, "other_bonds_since_the_reactants": "Co49–Hf65, Co49–C90, Co53–Hf65, Co53–C80, Co54–Hf65, Co54–C86, Co55–H85, Co58–C86 and 7 more formed, and Hf65–C90 parted"}], "vibrations_at_its_top": {"method": "r²SCAN+rVV10, harmonic, with imaginary wavenumbers written as negative", "moving_atoms": "C12H16Hf", "zero_point_energy_less_the_reactants_eV": -0.28, "wavenumbers_per_cm": [3228, 3215, 3204, 3187, 3180, 3157, 3151, 3144, 3133, 2814, 2717, 2693, 2668, 2561, 2502, 1854, 1504, 1485, 1461, 1457, 1415, 1414, 1405, 1390, 1386, 1380, 1327, 1289, 1284, 1278, 1252, 1154, 1145, 1102, 1080, 1076, 1066, 1032, 1029, 1028, 1009, 922, 907, 871, 857, 853, 849, 840, 831, 826, 820, 814, 803, 752, 722, 698, 688, 678, 618, 614, 604, 591, 456, 442, 375, 355, 345, 309, 307, 287, 269, 263, 248, 245, 239, 236, 209, 189, 126, 120, 104, 92, 74, 63, 44, 37, -887]}, "positions_Å": {"saddle 2": "Co49 -3.79 9.25 12.10; Co52 -2.43 7.10 12.05; Co53 -1.26 9.23 12.13; Co54 -2.42 11.41 12.11; Co56 0.04 7.07 12.09; Co58 0.01 11.38 11.98; Co61 -6.18 9.25 12.03; Co64 -4.92 7.10 11.99; Hf65 -3.14 10.34 14.32; C66 -5.05 10.54 16.02; C67 -3.86 10.74 16.76; C68 -3.27 11.95 16.30; C69 -4.08 12.48 15.27; C70 -5.18 11.60 15.09; H71 -5.74 9.72 16.14; H72 -3.48 10.10 17.53; H73 -2.36 12.39 16.68; H74 -3.91 13.40 14.73; H75 -6.00 11.75 14.40; C76 -0.68 8.91 14.34; C77 -1.53 9.00 15.49; C78 -2.24 7.76 15.57; C79 -1.85 6.94 14.51; C80 -0.86 7.63 13.70; H81 0.22 9.51 14.24; H82 -1.32 9.62 16.36; H83 -2.94 7.49 16.35; H84 -2.18 5.92 14.37; H85 0.56 6.91 13.51; C86 -1.26 11.95 13.77; H87 -1.32 13.04 14.03; H88 -0.14 11.74 13.78; H89 -1.43 11.52 14.80; C90 -4.84 8.47 13.71; H91 -4.36 8.56 14.72; H92 -4.91 7.33 13.80; H93 -5.88 8.82 13.94", "the path's end": "Co49 -3.77 9.23 12.12; Co53 -1.24 9.21 12.03; Co54 -2.41 11.36 12.16; Co55 1.20 5.00 11.99; Co56 -0.02 7.16 12.21; Co58 0.02 11.38 11.99; Co60 2.42 7.10 11.97; Co61 -6.18 9.25 12.02; Co64 -4.93 7.09 11.98; Hf65 -2.77 10.00 14.51; C66 -4.68 10.23 16.20; C67 -3.52 10.59 16.91; C68 -3.02 11.78 16.34; C69 -3.88 12.17 15.30; C70 -4.91 11.21 15.20; H71 -5.31 9.38 16.42; H72 -3.08 10.05 17.74; H73 -2.14 12.32 16.68; H74 -3.79 13.05 14.68; H75 -5.74 11.24 14.50; C76 -0.35 9.07 14.72; C77 -0.97 9.05 15.98; C78 -2.01 8.08 15.93; C79 -2.01 7.53 14.64; C80 -0.99 8.14 13.82; H81 0.49 9.70 14.45; H82 -0.67 9.63 16.85; H83 -2.64 7.77 16.76; H84 -2.68 6.74 14.31; H85 1.29 6.38 13.06; C86 -1.19 11.90 13.79; H87 -1.37 12.96 14.04; H88 -0.06 11.82 13.75; H89 -1.25 11.46 14.82; C90 -4.85 8.42 13.70; H91 -4.38 8.45 14.71; H92 -5.02 7.29 13.75; H93 -5.85 8.86 13.94"}, "notes_on_the_results": {"doubts": ["By the path's end, Co49–Hf65, Co49–C90, Co53–Hf65, Co54–Hf65, Co61–C90, Co64–C90, Hf65–H89 and Hf65–H91 formed, and Hf65–C90 parted too. The energies include that.", "In saddle 2 the molecule comes within 2.4 Å of its periodic image, so the values are those of a crowded layer."]}}, {"sort": "scission of its Hf–Me bond", "equation": "HfCp₂Me₂ → Hf(C₅H₅)₂Me* + Me*", "outcome": "All the structures that it had calculated, on any proposed path, were then linked to their near neighbours. The top that is given is the highest structure on the lowest such chain from the whole molecule to a product of this sort, perhaps at another site. That product lies at about -1.7 eV in r²SCAN+rVV10, but the products that are given are the first search's. Any doubts or notes on a saddle or a path are the first search's. The product has a lower form, which a learned potential found and DFT relaxed, and the way to it wasn't calculated. The reaction energy is that form's.", "doubts": ["Its top is the highest structure on the lowest way through all that DFT's search calculated, and may be no true saddle.", "Some of these results are doubtful; see the notes after them."], "values": [{"quantity": "barrier, from the bound molecule to the approximate top", "eV": {"r²SCAN+rVV10": 0.23, "optB88-vdW": 0.3, "rev-vdW-DF2": 0.23, "RPBE": 1.11}, "agreement": "The slab's 3 methods with dispersion span 0.07 eV, or 30% of r²SCAN+rVV10's value."}, {"quantity": "energy of the approximate top, from the reactants apart", "eV": {"r²SCAN+rVV10": -1.1, "optB88-vdW": -0.74, "rev-vdW-DF2": -0.79, "RPBE": 1.63}}, {"quantity": "reaction energy with all the products on the surface, from the reactants apart", "eV": {"r²SCAN+rVV10": -1.85, "optB88-vdW": -1.52, "rev-vdW-DF2": -1.5, "RPBE": 0.78}}], "states": [{"state": "the approximate top", "lengths_Å": {"Hf65–C90": 3.47, "C90–Co57": 2.21}, "bonded_neighbours_Å": {"Co57": "C90 2.21, 9 Co at 2.45 to 2.51, Hf65 3.20", "Hf65": "11 C at 2.29 to 2.57, Co58 2.74, Co57 3.20", "C90": "H91 1.11, H92 1.11, H93 1.12, Co60 2.08, Co61 2.12, Co57 2.21"}, "bader_charges_e": {"Co57": 0.03, "Hf65": 2.0, "C90": -0.46}, "moments_muB": {"cell": 114.63, "Co57": 1.7, "Hf65": -0.13, "C90": 0.0}, "work_function_eV": 2.84, "dipole_e_Å": 1.08}, {"state": "the settled product", "bonded_neighbours_Å": {"Co57": "9 Co at 2.36 to 2.49", "Hf65": "11 C at 2.26 to 2.60, Co58 2.75", "C90": "H91 1.11, H92 1.11, H93 1.11, Co61 2.16, Co64 2.18, Co60 2.18"}, "bader_charges_e": {"Co57": -0.02, "Hf65": 2.03, "C90": -0.47}, "moments_muB": {"cell": 114.34, "Co57": 1.83, "Hf65": -0.15, "C90": 0.01}, "work_function_eV": 3.37, "dipole_e_Å": 0.83}], "notes_on_the_results": {"doubts": ["In saddle 2 the molecule comes within 2.6 Å of its periodic image, so the values are those of a crowded layer."]}}], "other_sorts_that_were_searched": [{"sort": "scission of its Hf–C₅H₅ bond", "equation": "HfCp₂Me₂ → Hf(C₅H₅)Me₂* + C₅H₅*", "outcome": "In DFT its product fell back, with no barrier."}], "rates": {"about": "Rates are by transition-state theory, from each named method's energies on r²SCAN+rVV10's structures, with a value for each temperature. The spread is the range of the methods' logarithms. rev-vdW-DF2 and optB88-vdW are close kin, so their agreement shows little. Gases are ideal, with their translation, rigid rotation, symmetry number and spin. Calculated vibrations are r²SCAN+rVV10's harmonic ones, of the whole molecule and of the surface's light atoms that it engages. A small imaginary one counts as real, and any under 50 cm⁻¹ is raised to that. Estimated vibrations come from a rule of ours, which turns a gas's rigid motions into soft vibrations and is fitted to calculated ones, so their prefactors are only typical ones. On 919 calculated states, most of them outside that fit, it misses the free energy's thermal part by 12% on average (about 13-fold in a rate at 280 °C), and by far more with bulky ligands, so it's shifted to match a like calculated state where there is one. Every site is taken to cover 0.2 nm², to match the calculated one, to ignore its neighbours and to trap each molecule that strikes it while it's empty. Desorption follows from that by detailed balance. “At once” marks a constant over kT/h, about 10¹³ s⁻¹, where this theory fails and no spread is given. A reaction's rate is how fast an unreacted site is converted for good, if that were its only reaction. A product can fall back until its by-product leaves, or until a further step uses it up, which is assumed to take a second. Only the time that a site spends unreacted is counted, so a rate can exceed that step's. An H atom that splits off an arriving molecule on a metal is assumed not to return. The rate includes the wait for a molecule, so it can't exceed the collisions, and methods that all reach that limit may still differ on the barrier. Tunnelling, other conformers and a weakly bound molecule's free gliding are left out, so the spread isn't the whole error. These are single steps on an ideal face, and not rates of growth.", "celsius": [150, 250, 350, 450], "gas_pressure_Pa": 10, "log10_collisions_with_a_site_per_second": [4.1, 4.1, 4.1, 4.0], "the_whole_molecule": {"vibrations": "calculated", "entropy_of_adsorption_J_per_mol_K_at_250_C_and_1_bar": -205, "desorption": {"log10_prefactor_per_second_at_250_C": 18.6, "arrhenius_activation_energy_eV_at_250_C": {"r²SCAN+rVV10": 1.29, "rev-vdW-DF2": 0.98, "optB88-vdW": 1.01}, "log10_rate_constant_per_second": {"r²SCAN+rVV10": [3.2, 6.1, 8.1, 9.5], "rev-vdW-DF2": [6.9, 9.2, 10.6, 11.7], "optB88-vdW": [6.5, 8.8, 10.4, 11.5], "spread": [3.7, 3.1, 2.5, 2.2]}}, "log10_share_of_sites_taken_if_it_did_not_react": {"r²SCAN+rVV10": [0.0, -2.0, -4.0, -5.5], "rev-vdW-DF2": [-2.8, -5.1, -6.6, -7.7], "optB88-vdW": [-2.4, -4.7, -6.3, -7.5], "spread": [2.8, 3.1, 2.6, 2.2]}}, "reactions": [{"equation": "HfCp₂Me₂ → C₁₂H₁₅Hf* + H*, by C–H scission", "note": "By r²SCAN+rVV10 at 250 °C its H could return within a second, so its rate holds only if that H is carried off.", "vibrations": "calculated", "over_its_transition_state_from_the_bound_molecule": {"log10_prefactor_per_second_at_250_C": 12.3, "arrhenius_activation_energy_eV_at_250_C": {"r²SCAN+rVV10": 0.13, "optB88-vdW": 0.21}, "log10_rate_constant_per_second": {"r²SCAN+rVV10": [10.8, 11.1, 11.3, 11.4], "rev-vdW-DF2": [12.9, 12.8, 12.7, 12.7], "optB88-vdW": [9.8, 10.3, 10.6, 10.9], "spread": [3.1, 2.5, 2.1, 1.8]}}, "log10_reverse_rate_constant_per_second": {"r²SCAN+rVV10": [4.1, 5.9, 7.2, 8.1], "rev-vdW-DF2": [5.6, 7.1, 8.2, 9.0], "optB88-vdW": [5.7, 7.3, 8.3, 9.1], "spread": [1.6, 1.4, 1.1, 1.0]}, "log10_chance_that_a_colliding_molecule_reacts_before_it_leaves": {"r²SCAN+rVV10": [0.0, 0.0, 0.0, 0.0], "rev-vdW-DF2": [0.0, 0.0, 0.0, 0.0], "optB88-vdW": [0.0, 0.0, -0.2, -0.7], "spread": [0.0, 0.0, 0.2, 0.7]}, "log10_rate_per_site_per_second_if_it_were_the_only_reaction": {"r²SCAN+rVV10": [4.1, 4.1, 4.1, 4.0], "rev-vdW-DF2": [4.1, 4.1, 4.1, 4.0], "optB88-vdW": [4.1, 4.1, 3.9, 3.3], "spread": [0.0, 0.0, 0.2, 0.7]}}, {"equation": "HfCp₂Me₂ → Hf(C₅H₅)₂Me* + Me*", "note": "An approximate top stands in for its transition state, so its rate is rough. By r²SCAN+rVV10 at 250 °C its product mostly falls back, so its rate rests on the assumed further step, and would be higher if that is quicker, as when its parts move apart on the metal or one of them desorbs.", "vibrations": "calculated and estimated", "over_its_transition_state_from_the_bound_molecule": {"log10_prefactor_per_second_at_250_C": 12.3, "log10_rate_constant_per_second": {"r²SCAN+rVV10": [11.2, 11.4, 11.5, 11.7], "rev-vdW-DF2": [11.2, 11.4, 11.5, 11.7], "optB88-vdW": [10.3, 10.6, 10.9, 11.1], "spread": [0.9, 0.8, 0.6, 0.6]}}, "log10_rate_per_site_per_second_if_it_were_the_only_reaction": {"r²SCAN+rVV10": [4.1, 2.8, -0.2, -2.4], "rev-vdW-DF2": [3.1, -0.6, -3.1, -4.8], "optB88-vdW": [3.4, -0.3, -2.9, -4.7], "spread": [1.0, 3.4, 2.9, 2.4]}}]}, "run_times": ["placing of the adsorbate's starts, by geometry alone: 7 s on 4 vCPUs (Intel Xeon).", "relaxations with a learned potential, and not DFT, 2 runs (93 atoms): 1 to 37 s each on one shared H100.", "anneals by molecular dynamics, and relaxations with a learned potential, and not DFT, 3 runs (93 atoms): 35 to 87 s each on one shared H100.", "search for poses with the learned potential PET-MAD-S 1.6.0 and D3 (93 atoms): 889 s on 16 vCPUs (AMD EPYC).", "search for poses with the learned potential PET-OMat-S 1.0.0 and D3 (93 atoms): 684 s on 16 vCPUs (Intel Xeon).", "r²SCAN+rVV10 relaxation in our DFT code, with the learned potential PET-OMat choosing the steps, 8 runs (64 to 93 atoms): 362 to 1,539 s each on 16 vCPUs (AMD EPYC, Intel Xeon).", "r²SCAN+rVV10 single point in our DFT code, with a search for lower electronic states, 21 runs (64 to 93 atoms): 321 to 1,478 s each on 16 vCPUs (AMD EPYC, Intel Xeon).", "r²SCAN+rVV10 relaxation of a molecule in our DFT code, with the learned potential PET-MAD choosing the steps (29 atoms): 40 s on 16 vCPUs (AMD EPYC).", "r²SCAN+rVV10 single point of a molecule in our DFT code, with a search for lower electronic states (29 atoms): 32 s on 16 vCPUs (AMD EPYC).", "search for the step's paths with the learned potential PET-OMat and D3(BJ), 3 runs (93 atoms): 1,954 to 2,127 s each on 32 vCPUs (AMD EPYC).", "r²SCAN+rVV10 search for saddles and their ends in our DFT code, with the learned potential PET-OMat choosing the steps, 3 runs (93 atoms): 7,706 to 53,000 s each on 32 vCPUs (Intel Xeon).", "r²SCAN+rVV10 search for saddles and their ends in our DFT code, with the learned potential PET-OMat choosing the steps, 6 runs (93 atoms): 9,653 to 24,445 s each on 16 vCPUs (AMD EPYC, Intel Xeon).", "rev-vdW-DF2 single point in our DFT code, with a search for lower electronic states, 4 runs (64 to 93 atoms): 133 to 327 s each on 16 vCPUs (AMD EPYC, Intel Xeon).", "optB88-vdW single point in our DFT code, with a search for lower electronic states, 4 runs (64 to 93 atoms): 136 to 602 s each on 16 vCPUs (AMD EPYC, Intel Xeon).", "RPBE single point in our DFT code, with a search for lower electronic states, 4 runs (64 to 93 atoms): 131 to 677 s each on 16 vCPUs (AMD EPYC, Intel Xeon).", "rev-vdW-DF2 single point of a molecule in our DFT code, with a search for lower electronic states (29 atoms): 27 s on 16 vCPUs (AMD EPYC).", "optB88-vdW single point of a molecule in our DFT code, with a search for lower electronic states (29 atoms): 31 s on 16 vCPUs (AMD EPYC).", "RPBE single point of a molecule in our DFT code, with a search for lower electronic states (29 atoms): 18 s on 16 vCPUs (AMD EPYC).", "rev-vdW-DF2 single points on 4 structures in our DFT code, with a search for lower electronic states (93 atoms): 1,593 s on 16 vCPUs (Intel Xeon).", "optB88-vdW single points on 4 structures in our DFT code, with a search for lower electronic states (93 atoms): 1,146 s on 16 vCPUs (Intel Xeon).", "RPBE single points on 4 structures in our DFT code, with a search for lower electronic states (93 atoms): 820 s on 16 vCPUs (AMD EPYC).", "rev-vdW-DF2 single points on 5 structures in our DFT code, with a search for lower electronic states (93 atoms): 1,219 s on 16 vCPUs (AMD EPYC).", "optB88-vdW single points on 5 structures in our DFT code, with a search for lower electronic states (93 atoms): 2,774 s on 16 vCPUs (Intel Xeon).", "RPBE single points on 5 structures in our DFT code, with a search for lower electronic states (93 atoms): 1,146 s on 16 vCPUs (AMD EPYC).", "r²SCAN+rVV10 force constants by finite differences in our DFT code, 25 runs (29 to 93 atoms): 1,632 to 7,850 s each on 16 vCPUs (AMD EPYC, Intel Xeon)."]}